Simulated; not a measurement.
{"formula": "La2ScAu2", "space_group": "P4/mbm", "property": "magnetic moments under pressure", "method": {"name": "r²SCAN, from cells of slightly less and more volume with the shape and atoms relaxed, at 0 K", "program": "dft", "known_error": "In our tests of r²SCAN on three strongly magnetic metals, the net moment's fall with pressure was within 12% of the measured one in two of them, but three times too small in YFe₂, and in 29 crystals whose d ln m/d ln V was 1 or more, another meta-GGA found no magnetic order in half, and typically differed by a factor of two in the rest."}, "notes": ["The values leave out spin–orbit coupling."], "caution": "The crystal's structure or ground state is in some doubt; see the notes after the results.", "structure": {"cell": {"a": 8.193, "c": 4.021}, "sites": [["La", "4g", 0.1704, 0.6704, 0], ["Sc", "2b", 0, 0, 0.5], ["Au", "4h", 0.3675, 0.8675, 0.5]], "relaxed_in": "r²SCAN", "starting_structure": "a calculated one from the Alexandria database"}, "values": {"log_moment_slope_with_log_volume": null, "hydrostatic_bulk_modulus_GPa": 67.7}, "ground_state": {"method": "r²SCAN", "program": "dft", "energy_above_hull_meV_per_atom": 89, "magnetic_order": "ferromagnetic", "kind_of_order_is_decided_in_this_method": false}, "notes_on_the_results": {"notes": ["With 2% less and more volume (steps of 0.02 in ln V), and the shape and atoms relaxed, in the same magnetic order, the pressure changes by +1.42 and −1.29 GPa, which is a bulk modulus of 67.7 GPa. Each 1% of volume changes a by 0.37% and c by 0.26%.", "The moments are too weak for a slope, at 0.028 μB per atom. From the squeezed cell to the stretched one, the integral of the spin density's size is 0.000, 0.028 and 0.062 μB per atom.", "The remaining notes are on the crystal's structure and ground state.", "DFT often gives a metal weak moments that the real one lacks, so this one's may not be real."]}, "run_times": {"this_property": ["r²SCAN relaxation in a fixed cell, 6 runs (10 atoms, 350 k-points, spin-polarised): from 25 s (1 step) to 93 s (2 steps) on 16 vCPUs, summing to 4.7 min."]}}